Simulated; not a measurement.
{"formula": "PtS", "space_group": "P4_2/mmc", "property": "relaxed structure and ground state", "method": {"name": "r²SCAN+rVV10", "program": "dft", "spin_orbit_shift_from": {"band gap": "r²SCAN+rVV10+SOC", "formation energy": "r²SCAN+rVV10+SOC"}, "in_general": "The crystal is relaxed with density functional theory in a plane-wave PAW code, using r²SCAN+rVV10, with spin. That is r²SCAN, a meta-GGA functional, with the nonlocal rVV10 term for dispersion forces. DFT starts from a learned potential's guess (PET-MAD or PET-OMat) where that lies near the starting structure, and from the starting structure too where the guess goes far. A few collinear magnetic orders are tried wherever a moment survives, and the relaxation keeps the starting symmetry unless such an order lowers it. All this is at 0 K, for perfectly ordered crystals, without zero-point energy, spin–orbit coupling or a Hubbard U."}, "values": {"volume_Å3_per_atom": 18.45, "density_g_per_cm3": 10.22, "formation_energy_eV_per_atom": -0.518, "cohesive_energy_eV_per_atom": 5.12, "band_gap_eV": 0.81, "least_direct_gap_eV": 0.81, "formation_energy_with_spin_orbit_eV_per_atom": -0.489, "band_gap_with_spin_orbit_eV": 0.72, "magnetic_order": "none"}, "structure": {"cell": {"a": 3.474, "c": 6.117}, "sites": [["Pt", "2c", 0, 0.5, 0], ["S", "2e", 0, 0, 0.25]], "relaxed_in": "r²SCAN+rVV10", "starting_structure": "a measured one from the Crystallography Open Database", "before_relaxation": {"space_group": "P4_2/mmc", "cell": {"a": 3.47, "c": 6.1}, "sites": [["Pt", "2c", 0, 0.5, 0], ["S", "2e", 0, 0, 0.25]]}}, "measured": ["Measured at an unlisted temperature: a = 3.470 Å and c = 6.100 Å (Bannister, Mineralogical Magazine and Journal of the Mineralogical Society, 1932; COD 1011334). Cells that old were often given in kX units, and so may be 0.2% too short. The relaxed volume is 0.5% larger."], "notes_on_the_results": {"notes": ["Relaxed PtS: space group P4_2/mmc, 4 atoms in the primitive cell, 18.45 Å³ per atom, 10.22 g/cm³", "Neighbours: Pt has 4 S at 2.31 Å [PtS₄ square, angles 83 to 97°]. S has 4 Pt at 2.31 Å. The shortest Pt–Pt distance is 3.47 Å.", "Formation energy: −0.518 eV per atom, from fcc Pt (space group Fm-3m) and orthorhombic S₈ (space group Fddd).", "Cohesive energy: 5.12 eV per atom, from free atoms. The elements' own are Pt 6.12, S 3.08. The calculated values leave out spin–orbit coupling.", "Magnetism: no moments survive from a start with parallel spins.", "Band gap (r²SCAN+rVV10): 0.81 eV, direct, at M.", "Band gap in r²SCAN+rVV10, with spin–orbit coupling: 0.72 eV, against 0.81 eV without it. With it the gap is direct, or nearly so.", "In r²SCAN+rVV10 the coupling raises the formation energy by 0.029 eV per atom, to −0.489."]}, "run_times": {"this_calculation": ["r²SCAN+rVV10 single point, 4 runs (4 atoms): from 2 s (150 k-points) to 11 s (128 k-points, spin-polarised) on 4 vCPUs, summing to 22 s.", "r²SCAN+rVV10 relaxation (4 atoms, 294 k-points, 4 steps): 13 s on 4 vCPUs (AMD EPYC).", "r²SCAN+rVV10 single point with band energies, 3 runs (4 atoms, 294 k-points): from 3 s (bands at 17 k-points) to 6 s (bands at 167 k-points) on 4 vCPUs (AMD EPYC), summing to 12 s.", "r²SCAN+rVV10+SOC single point with band energies (4 atoms, 150 k-points, bands at 12 k-points): 10 s on 4 vCPUs (AMD EPYC).", "Together these used 3.8 vCPU-minutes."]}}